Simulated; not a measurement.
{"formula": "K2IrCuH6", "space_group": "P-3m1", "property": "Mössbauer parameters", "of": {"nucleus": "193Ir"}, "method": {"name": "r²SCAN", "program": "dft", "known_error": "These runs use's own PAW data, which differ from the ground state's."}, "notes": ["Spin–orbit coupling is left out, which can move the gradients at and beside Ir. In our tests it moved some heavy elements' by next to nothing, and Bi's in Bi₂Se₃ by over half.", "The remaining notes are on the crystal's structure and ground state.", "The gap in r²SCAN is typically 20 to 30% too narrow, by our tests."], "values": {"sites": {"Ir": {"isomer_shift_mm_per_s": 0.23, "quadrupole_splitting_mm_per_s": 0.05, "Vzz_1e21_V_per_m2": 0.31, "asymmetry": 0, "Vzz_axis": "along c"}}}, "structure": {"cell": {"a": 5.679, "c": 4.946}, "sites": [["K", "2d", "1/3", "2/3", 0.2369], ["Ir", "1a", 0, 0, 0], ["Cu", "1b", 0, 0, 0.5], ["H", "6i", 0.1371, 0.8629, 0.7954]], "relaxed_in": "r²SCAN", "starting_structure": "a calculated one from the Alexandria database"}, "ground_state": {"method": "r²SCAN", "program": "dft", "energy_above_hull_meV_per_atom": 22, "magnetic_order": "none"}, "notes_on_the_results": {"notes": ["The parameters are for atoms at rest. Velocities are for the γ ray of 73 keV. The splitting has the sign of eQVzz, for the ground level's tabulated quadrupole moment Q of +751 mb (Stone, IAEA, INDC(NDS)-0833, 2021).", "By Löwdin's projections in the DFT code, Ir's d orbitals hold 8.16 electrons, and dxy + dx²−y² − (dxz + dyz)/2 − dz² is +0.16, with z along the axis of Vzz. These counts move charge from anions to cations, so they compare only between sites with like neighbours, and to about 0.03 electron. A positive imbalance makes Vzz more positive, but uneven p orbitals, which aren't counted, often outweigh it.", "The isomer shift is against Ir metal, from the density at the nucleus by a straight line that is fitted to the measured shifts of 7 sites. So few sites make the known error itself unsure, and five of them are complex ions, which we calculated in salts of our own choice."]}, "run_times": {"this_property": ["r²SCAN single point with electric field gradients (10 atoms, 384 k-points): 11 s on 4 vCPUs (Intel Xeon).", "r²SCAN single point (10 atoms, 384 k-points): 8 s on 4 vCPUs (Intel Xeon).", "Together these used 76 vCPU-seconds."]}}